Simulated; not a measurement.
{"formula": "Al2AsP", "space_group": "I-42d", "property": "Seebeck coefficient against doping and temperature", "of": {"carriers": "holes"}, "method": {"name": "Boltzmann equation at a constant relaxation time, on HSE06's bands with spin–orbit coupling, as our own script fitted them to its levels and r²SCAN's", "program": "The DFT code and BoltzTraP2 26.3.1"}, "notes": ["BoltzTraP2 interpolated the bands from 267 k-points that symmetry leaves distinct, and misses further points near the edges by about 1 meV.", "Each mass is that of one parabolic band with as many holes and the same conductivity or Seebeck coefficient.", "The values without an axis are for grains of all orientations side by side.", "While one sign of carrier conducts, the coefficient depends on how the relaxation time changes with energy, and not on its length. The second set of values has scattering in proportion to the density of states, which in doped crystals missed measurements by more, nearly always falling short, and sometimes had the wrong sign.", "Doping only moves the Fermi level in the static crystal's bands, which is crude at 10²¹ per cm³. Phonon drag and polarons are left out, and whether the crystal can be so doped or so heated isn't calculated.", "The remaining notes are on the crystal's structure and ground state.", "The gap in r²SCAN is typically 20 to 30% too narrow, by our tests."], "caution": "Some of these results are doubtful; see the notes after them.", "values": {"net_doping_per_cm3": [1e+18, 1e+19, 1e+20, 1e+21], "seebeck_coefficient_microvolt_per_K": {"300 K": [526, 332, 163, 59], "600 K": [647, 450, 260, 109], "900 K": [713, 515, 321, 149]}, "seebeck_coefficient_with_scattering_by_density_of_states_microvolt_per_K": {"300 K": [431, 242, 96, 34], "600 K": [558, 362, 183, 67], "900 K": [631, 433, 244, 98]}, "seebeck_coefficient_by_axis_microvolt_per_K": {"a": {"300 K": [526, 331, 162, 59], "600 K": [646, 449, 260, 110], "900 K": [713, 515, 321, 149]}, "c": {"300 K": [527, 333, 165, 58], "600 K": [647, 450, 261, 108], "900 K": [712, 514, 320, 148]}}, "conductivity_over_relaxation_time_1e18_per_ohm_m_s": {"300 K": [0.043, 0.43, 4.2, 40], "600 K": [0.041, 0.41, 4.1, 40], "900 K": [0.041, 0.41, 4.0, 40]}, "conductivity_over_relaxation_time_by_axis_1e18_per_ohm_m_s": {"a": {"300 K": [0.043, 0.43, 4.1, 40], "600 K": [0.041, 0.41, 4.0, 40], "900 K": [0.04, 0.4, 4.0, 39]}, "c": {"300 K": [0.044, 0.44, 4.3, 41], "600 K": [0.042, 0.42, 4.2, 41], "900 K": [0.041, 0.41, 4.1, 40]}}, "fermi_level_below_the_valence_band_top_eV": {"300 K": [-0.08, -0.02, 0.06, 0.23], "600 K": [-0.24, -0.12, 0.01, 0.22], "900 K": [-0.42, -0.24, -0.05, 0.2]}, "conductivity_mass_in_electron_masses": {"300 K": [0.65, 0.65, 0.67, 0.7], "600 K": [0.68, 0.68, 0.69, 0.7], "900 K": [0.7, 0.7, 0.7, 0.71]}, "seebeck_mass_in_electron_masses": {"300 K": [1.3, 1.3, 1.5, 2.0], "600 K": [1.6, 1.6, 1.7, 2.0], "900 K": [1.8, 1.8, 1.9, 2.0]}, "highest_power_factor_over_relaxation_time_1e10_W_per_m_K2_s": {"300 K": 14, "600 K": 48, "900 K": 88}, "doping_at_that_power_factor_per_cm3": {"300 K": 7e+20, "600 K": 1e+21, "900 K": 1e+21}, "seebeck_coefficient_at_that_power_factor_microvolt_per_K": {"300 K": 73, "600 K": 109, "900 K": 149}, "with_a_coefficient_of_at_least_100_microvolt_per_K": {"highest_power_factor_over_relaxation_time_1e10_W_per_m_K2_s": {"300 K": 14}, "doping_at_that_power_factor_per_cm3": {"300 K": 3e+20}, "seebeck_coefficient_at_that_power_factor_microvolt_per_K": {"300 K": 101}}, "gap_of_these_bands_eV": 2.09}, "structure": {"cell": {"a": 5.578, "c": 11.148}, "sites": [["Al", "8d", 0.2611, 0.25, 0.125], ["As", "4a", 0, 0, 0], ["P", "4b", 0, 0, 0.5]], "relaxed_in": "r²SCAN", "starting_structure": "a calculated one from the Alexandria database"}, "ground_state": {"method": "r²SCAN", "program": "dft", "energy_above_hull_meV_per_atom": 3, "magnetic_order": "none"}, "notes_on_the_results": {"notes": ["The bands are r²SCAN's, corrected by a fit to HSE06's own levels at 56 k-points. Near the edges the fit misses a point that is left out of it by about 1 meV, on average.", "The bands have a gap of 2.09 eV, against a gap of 1.78 eV in r²SCAN with spin–orbit coupling.", "Within 0.3 eV of their top, the valence bands have maxima at Γ (one valley, shared by 2 bands) and at Γ (one valley, 0.20 eV lower).", "The highest power factor is sought among the dopings of 10¹⁷ to 10²¹ per cm³ that give the coefficient the carriers' own sign, and leave the Fermi level within 0.5 eV of the gap. At 600 and 900 K it is still rising at one of those limits. At 300 K its coefficient is under 100 μV/K in size, so the carriers' own conduction of heat would leave a poor thermoelectric."], "on_the_method": {"known_error": "In our only tests with gaps over 1 eV in r²SCAN, on three oxides and TiCoSb, whose gaps reach 2.2 eV, it fell short of all 14 measured coefficients, typically by a third."}}, "run_times": {"this_property": ["r²SCAN+SOC single point with band energies, 3 runs (8 atoms, 75 k-points): from 8 s (bands at 30 k-points) to 27 s (bands at 167 k-points) on 16 vCPUs (AMD EPYC), summing to 57 s.", "r²SCAN+SOC single point with band energies (8 atoms, 75 k-points, bands at 8 k-points): 17 s on 4 vCPUs (AMD EPYC).", "Gaussian-process model of a hybrid's correction to the bands, 3 runs: 1 to 2 s each on 4 vCPUs (AMD EPYC), summing to 4 s.", "HSE06+SOC single point with band energies, 2 runs (8 atoms, 32 k-points, light settings): 1.9 min (bands at 20 k-points) and 1.9 min (bands at 28 k-points) on 16 vCPUs (AMD EPYC).", "BoltzTraP2, band interpolation and Boltzmann transport (8 atoms, 18 bands, 267 irreducible k-points): 6 s on 4 vCPUs (AMD EPYC).", "BoltzTraP2, band interpolation and search for valleys (8 atoms, 18 bands, 267 irreducible k-points): 2 s on 4 vCPUs (AMD EPYC).", "Together these used 79 vCPU-minutes."]}}